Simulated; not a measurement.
{"formula": "C6H5N3", "space_group": "P2_1/m", "property": "band gap", "method": {"name": "HSE06, without phonons or spin–orbit coupling, but for the values that name the coupling", "program": "dft", "known_error": ""}, "notes": ["HSE06's band edges were sought on its k-mesh, at points where the ground state's bands lie at or near their edges, and where its own levels pointed to a narrower gap. So a place that symmetry doesn't fix is usually taken from those bands, and is only rough.", "Coordinates of k are in the reciprocal axes of the conventional cell."], "caution": "The crystal's structure or ground state is in some doubt; see the notes after the results.", "values": {"band_gap_eV": 3.91, "gap_type": "indirect", "valence_top_at": "zone-boundary point k = (0.5, 0, 0)", "conduction_bottom_at": "near k = (0.03, 0, −0.18)", "least_direct_gap_eV": 4.03, "least_direct_gap_at": "zone-boundary point k = (0.5, 0, 0)", "band_gap_with_spin_orbit_eV": 3.91}, "structure": {"cell": {"a": 3.784, "b": 7.747, "c": 9.302, "beta": 84.87}, "sites": [["C", "2e", 0.0952, 0.25, 0.1547], ["C", "2e", 0.2834, 0.25, 0.0169], ["C", "2e", 0.4316, 0.25, 0.8964], ["C", "2e", 0.6938, 0.25, 0.4098], ["C", "4f", 0.0134, 0.5974, 0.7738], ["H", "2e", 0.5562, 0.25, 0.789], ["H", "4f", 0.0578, 0.5264, 0.1773], ["H", "4f", 0.3799, 0.1349, 0.5701], ["N", "2e", 0.4883, 0.25, 0.5346], ["N", "4f", 0.2092, 0.5952, 0.6488]], "relaxed_in": "r²SCAN+rVV10", "starting_structure": "a measured one from the Crystallography Open Database"}, "ground_state": {"method": "r²SCAN+rVV10", "program": "dft", "energy_above_hull_meV_per_atom": 308, "band_gap_eV": 3.09, "magnetic_order": "none"}, "notes_on_the_results": {"notes": ["Spin–orbit coupling doesn't change the gap in r²SCAN on this structure, and so is taken not to change HSE06's.", "The remaining notes are on the crystal's structure and ground state.", "Its volume ends 6% smaller and its cell's a ends 13% shorter than in the measured structure from which it began. The calculation leaves out thermal and zero-point expansion."]}, "run_times": {"this_property": ["HSE06 single point with band energies (28 atoms, 20 k-points, bands at 9 k-points): 15 s on 16 vCPUs (AMD EPYC).", "r²SCAN single point (28 atoms, 45 k-points): 8 s on 4 vCPUs (AMD EPYC).", "r²SCAN single point (28 atoms, 144 k-points): 8 s on 16 vCPUs (AMD EPYC).", "r²SCAN single point with band energies, 2 runs (28 atoms, 45 k-points): 6 s (bands at 26 k-points) and 9 s (bands at 88 k-points) on 16 vCPUs (AMD EPYC).", "r²SCAN+SOC single point with band energies (28 atoms, 45 k-points, with a search for the band edges over many further k-points): 12 s on 16 vCPUs (AMD EPYC).", "Together these used 14 vCPU-minutes.", "Of these, the runs added for a study of the band edges with spin–orbit coupling (methods run: r²SCAN, r²SCAN+SOC) used 9.9 vCPU-minutes.", "A calculation may also rest on runs that weren't added for it."]}}